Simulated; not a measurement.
{"formula": "Pt2B", "space_group": "Fm-3m", "property": "orbital make-up of the electronic states", "method": {"name": "r²SCAN, with Löwdin's projections of the states", "program": "our DFT code", "known_error": "In our tests on 61 crystals, our DFT code and VASP agreed within 0.05 eV on a centre and 1 point on a share nine times in ten, but another choice of orbitals often changes a share by 10 to 60% of itself, and typically moves a centre by 0.1 eV, or by 0.3 for an early metal's d and 0.7 for a metal's p."}, "notes": ["Our DFT code projects the states on free atoms' orbitals, made orthogonal by Löwdin's method, and our own script averages over energy, so counts and shares are approximate.", "A shell's centre is the mean energy of the middle 80% of its filled states, over all its element's atoms, and its marks are the means around their 10% and 90% points. Its count includes its share of the bonds, so a formally empty shell has one too.", "Energies are from the Fermi level, and states are counted down to −12 eV, or −17 for B 2p. A shell may have gaps between its marks, so its centre is a mean and needn't be a level. Weight in a distant band can pull a mark far out, and the centre too.", "Densities of states are of both spins, and are converged to about 5%, except beside narrow peaks and in dips. Those at the Fermi level are averaged over about 0.1 eV, so beside a steep edge they take in its tail.", "The rest of the states lies in shells that aren't named, such as most elements' outer s, or in no orbital, as between the atoms. Most metals' empty p shells aren't projected on, so their neighbours' counts and shares take in part of that weight.", "These states are calculated without spin–orbit coupling, which would split Pt 5d."], "caution": "The crystal's structure or ground state is in some doubt; see the notes after the results.", "values": {"filled_shells": {"Pt 5d": {"electrons_per_atom": 8.8, "centre_eV": -4.04, "lower_mark_eV": -7.0, "upper_mark_eV": -1.5}, "B 2p": {"electrons_per_atom": 2.5, "centre_eV": -5.52, "lower_mark_eV": -7.7, "upper_mark_eV": -1.7}}, "states_at_the_fermi_level_per_eV_per_atom": 0.24, "mean_states_per_eV_per_atom_in_ranges_from_the_fermi_level": {"−1.5 to 0 eV": 0.52, "−0.3 to 0 eV": 0.27, "0 to 0.3 eV": 0.23, "0 to 1.5 eV": 0.17}, "shares_at_the_fermi_level_percent": {"Pt 5d": 63, "B 2p": 19, "the rest": 18}, "states_at_the_fermi_level_per_eV_per_atom_of_its_element": {"Pt 5d": 0.23, "B 2p": 0.13}}, "structure": {"cell": {"a": 5.373}, "sites": [["Pt", "8c", 0.25, 0.25, 0.25], ["B", "4a", 0, 0, 0]], "relaxed_in": "r²SCAN", "starting_structure": "a calculated one from the Open Quantum Materials Database"}, "ground_state": {"method": "r²SCAN", "program": "our DFT code", "energy_above_hull_meV_per_atom": 55, "magnetic_order": "none"}, "notes_on_the_results": {"notes": ["Within 1.5 eV of the Fermi level the density of states, per eV and atom and averaged over about 0.1 eV, is highest (0.94) at −1.25 eV. Within 1.5 eV of the Fermi level it is lowest (0.12) at +0.85 eV.", "The remaining notes are on the crystal's structure and ground state.", "The crystal lies 55 meV per atom above another structure of this formula, one built by analogy with a form of Pd₂B, in space group Pnnm."]}, "run_times": {"this_property": ["Our DFT code, r²SCAN single point with density of states (3 atoms, 11×11×11 k-mesh, 21×21×21 k-mesh for the density of states): 7 s on 4 vCPUs (AMD EPYC)."]}}